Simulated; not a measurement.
{"formula": "Y2Mg2Ru", "space_group": "I4/mmm", "property": "electric field gradients and quadrupole couplings", "method": {"name": "r²SCAN", "program": "dft", "known_error": "In our tests on 74 crystals, 83 quadrupole couplings of various elements lay typically 10% from the measured ones, and within 25% four times in five, though small ones can be far off."}, "notes": ["The gradients are for atoms at rest. Vzz is the tensor's principal value of largest size. A coupling is the size of eQVzz/h, for the isotope's tabulated quadrupole moment Q (Stone, IAEA, INDC(NDS)-0833, 2021)."], "caution": "Some of these results are doubtful; see the notes after them.", "structure": {"cell": {"a": 3.432, "c": 20.249}, "sites": [["Y", "4e", 0, 0, 0.4191], ["Mg", "4e", 0, 0, 0.2035], ["Ru", "2a", 0, 0, 0]], "relaxed_in": "r²SCAN", "starting_structure": "a calculated one from the Open Quantum Materials Database"}, "values": {"sites": {"Y": {"Vzz_1e21_V_per_m2": 1.18, "asymmetry": 0.0}, "Mg": {"Vzz_1e21_V_per_m2": 0.03}, "Ru": {"Vzz_1e21_V_per_m2": 5.48, "asymmetry": 0.0, "isotope": "101Ru", "quadrupole_coupling_size_MHz": 61.0, "highest_NQR_line_MHz": 18.3}}}, "ground_state": {"method": "r²SCAN", "program": "dft", "energy_above_hull_meV_per_atom": 0, "magnetic_order": "none"}, "notes_on_the_results": {"notes": ["At Mg, a coarser mesh of k-points changes the gradient by 30%.", "At Y and Ru, a coarser mesh of k-points may change the gradient by up to a quarter, or by 0.04 × 10²¹ V/m² where it is small.", "At Mg the asymmetry comes out as 0.00, with Vzz along c, and 25Mg's coupling and highest NQR line as 0.152 and 0.046 MHz. Only Vzz is given as a value, and it shows only that the gradient is near zero, since in a metal so small a one may be mostly the k-mesh's noise."]}, "run_times": {"this_property": ["r²SCAN single point with electric field gradients, 2 runs (5 atoms): 15 s (1,600 k-points) and 29 s (3,456 k-points) on 4 vCPUs (AMD EPYC)."]}}